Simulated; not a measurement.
{"formula": "K4PtO4", "space_group": "C2/m", "property": "refractive index and optical absorption", "method": {"name": "r²SCAN by independent particles, moved to HSE06's gap, without excitons, local fields, phonons or spin–orbit coupling", "program": "dft", "known_error": "We have no test on magnets, and in our tests on 54 other crystals with direct gaps over 1.2 eV, it missed the refractive index measured below the gap by 3% on average."}, "notes": ["Spin–orbit coupling, which is left out, may change the gap and this spectrum.", "The onsets share the error of HSE06's gap. In our one test on a magnet of a 4d or 5d metal HSE06's gap was about 2 eV wider than the measured one, and in 44 magnetic insulators of 3d metals it missed by 0.7 eV on average.", "The remaining notes are on the crystal's structure and ground state.", "The magnetic orders were compared without spin–orbit coupling, which is strong on Pt, and can change which is lowest.", "r²SCAN can choose the wrong magnetic order, or give one to a crystal that really has none."], "caution": "Some of these results are doubtful; see the notes after them.", "structure": {"cell": {"a": 9.027, "b": 6.314, "c": 6.11, "beta": 104.78}, "sites": [["K", "4i", 0.1901, 0, 0.5867], ["K", "4i", 0.3762, 0, 0.1385], ["Pt", "2a", 0, 0, 0], ["O", "8j", 0.1093, 0.2163, 0.2033]], "relaxed_in": "r²SCAN", "starting_structure": "a calculated one, made by putting other elements into a structure from the Materials Project or the Crystallography Open Database and relaxing it with the learned potential PET-OMat"}, "values": {"refractive_index_at_long_wavelengths": 2.0, "electronic_permittivity": 3.98, "refractive_index_at_589_nm": 2.01, "refractive_index_at_589_nm_by_polarisation": {"at 35° from a": 1.49, "at 51° from c": 2.12, "at 12° from b": 2.32}, "birefringence_at_long_wavelengths": 0.453, "birefringence_at_589_nm": 0.834, "abbe_number": null, "onset_of_direct_absorption_at_1_per_μm_eV": 1.52, "onset_above_band_gap_eV": 0.01, "onset_of_direct_absorption_at_10_per_μm_eV": 1.59, "direct_absorption_at_589_nm_per_μm": 1.9, "efficiency_of_an_ideal_solar_cell_0.5_μm_thick_by_direct_absorption_percent": 23.1}, "ground_state": {"method": "r²SCAN", "program": "dft", "energy_above_hull_meV_per_atom": 0, "magnetic_order": "antiferromagnetic"}, "notes_on_the_results": {"notes": ["Every transition is moved up by 1.20 eV, which makes the least direct gap 1.52 eV, as in HSE06. That is also its band gap, to within 0.02 eV.", "The transition across r²SCAN's least direct gap is forbidden or nearly so: its Kane energy 2|p|²/m is under 0.01 eV. The first transition at that point whose mean Kane energy is 1 eV or more lies 2.43 eV higher. But absorption is strong just above that gap, so the transition across the least direct gap doesn't describe the edge.", "Some polarisation reaches 1 per μm at 1.52 eV, and at 1.77 eV all of them do, a spread of 0.25 eV. The first polarisation lies at 10° from c and the last at 25° from c, 31° apart. In between, the strongest absorption falls back to 0.32 per μm, at 1.72 eV.", "Up to 9 eV, the mean ε₂, smoothed by 0.1 eV, has 7 peaks, of which the lowest in energy and the most prominent are 1.6 at 1.6 eV, 6.4 at 3.1 eV, 3.6 at 4.1 eV and 4.7 at 8.5 eV.", "Light of 589 nm lies above the direct gap, so the index there is the real part of a complex one, which we haven't tested and which can change fast with the wavelength. The mean index rises by 0.3745 from 656 to 486 nm, for an Abbe number of 2.7, which doesn't count, since the crystal absorbs at or near those wavelengths.", "Sunlight (AM1.5G) offers 28.7 mA/cm² above the band gap of 1.51 eV, of which a film 500 nm thick on a mirror, with no reflection at its front, absorbs 20.9. With only the radiative loss of a perfect absorber with that gap, a film's efficiency would be 23.1%. That is as uncertain as the absorption near the edge.", "The shift exceeds the gap that it corrects, so the strength of the absorption near the edge is uncertain. Where that absorption is strong, the index is uncertain too, even at long wavelengths. In a magnet one shift for all transitions is crude, and those within an ion's own shell, which colour many such crystals, are missing. Its magnetic order, with its orbitals, has less symmetry than the given structure, and so adds to any difference between polarisations. Domains, or warmth, would average that part out. If p, d or f levels of Pt form a band edge, spin–orbit coupling mixes them, which can brighten a weak or forbidden transition, though not one that parity forbids, and can shrink the spread between polarisations.", "HSE06 can hold up moments and open a false gap in a compound of a 4d or 5d metal that is really a metal, as many ruthenates and molybdates are.", "The remaining notes are on the crystal's structure and ground state.", "In its magnetic order, a distortion strains the crystal by up to 1.2% and shifts atoms by up to 0.04 Å, which is averaged out in the structure that is given.", "Without a U, the gap in r²SCAN of a compound with moments on an open d shell can be several times too narrow."]}, "run_times": {"this_property": ["HSE06 single point with band energies (18 atoms, 24 k-points, bands at 6 k-points, spin-polarised): 43 s on 16 vCPUs (Intel Xeon).", "r²SCAN single point with independent-particle optics (18 atoms, 288 k-points, 155 bands, k·p interpolation between the k-points, spin-polarised): 1.8 min on 16 vCPUs (AMD EPYC).", "r²SCAN single point with independent-particle optics (18 atoms, 288 k-points, 1 k-point for the optics, 32 empty bands, spin-polarised): 90 s on 16 vCPUs (Intel Xeon).", "Together these used 64 vCPU-minutes."]}}